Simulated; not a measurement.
{"formula": "AuIrS2", "space_group": "P6_3/mmc", "property": "Mössbauer parameters", "of": {"nucleus": "197Au"}, "method": {"name": "r²SCAN", "program": "dft", "known_error": "Those of linear gold(I) were 11 to 38% too small, and those of square-planar gold(III) up to 1.9 mm/s off, most of all where the measured one is near zero."}, "notes": ["Spin–orbit coupling is left out, which can move the gradients at and beside Au and Ir. In our tests it moved some heavy elements' by next to nothing, and Bi's in Bi₂Se₃ by over half.", "The line was fitted to shifts from −1.47 to +2.45 mm/s, so one outside that range may be further off.", "The remaining notes are on the crystal's structure and ground state.", "The gap in r²SCAN is typically 20 to 30% too narrow, by our tests."], "values": {"sites": {"Au": {"isomer_shift_mm_per_s": null, "quadrupole_splitting_mm_per_s": -5.26, "Vzz_1e21_V_per_m2": -49.6, "asymmetry": 0, "Vzz_axis": "along c (towards a neighbouring S)"}}}, "structure": {"cell": {"a": 3.58, "c": 13.851}, "sites": [["Au", "2c", "1/3", "2/3", 0.25], ["Ir", "2a", 0, 0, 0], ["S", "4f", "1/3", "2/3", 0.0837]], "relaxed_in": "r²SCAN", "starting_structure": "a calculated one from the Alexandria database"}, "ground_state": {"method": "r²SCAN", "program": "dft", "energy_above_hull_meV_per_atom": 0, "magnetic_order": "none"}, "notes_on_the_results": {"notes": ["The parameters are for atoms at rest. Velocities are for the γ ray of 77.3 keV. The splitting has the sign of eQVzz, for the ground level's tabulated quadrupole moment Q of +547 mb (Stone, IAEA, INDC(NDS)-0833, 2021).", "At Au the isomer shift comes out as +2.62 mm/s.", "By Löwdin's projections in the DFT code, Au's d orbitals hold 9.67 electrons, and dxy + dx²−y² − (dxz + dyz)/2 − dz² is +0.26, with z along the axis of Vzz. These counts move charge from anions to cations, so they compare only between sites with like neighbours, and to about 0.03 electron. A positive imbalance makes Vzz more positive, but uneven p orbitals, which aren't counted, often outweigh it.", "The isomer shift is against a source in Pt, from the density at the nucleus by a straight line that is fitted to the measured shifts of 12 sites. It misses those by nearly a fifth of their range, so the shift isn't given as a value."]}, "run_times": {"this_property": ["r²SCAN single point with electric field gradients (8 atoms, 363 k-points): 11 s on 4 vCPUs (Intel Xeon).", "r²SCAN single point (8 atoms, 363 k-points): 7 s on 4 vCPUs (AMD EPYC).", "Together these used 72 vCPU-seconds."]}}